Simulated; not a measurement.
{"formula": "NdMg2Ni9", "space_group": "R-3m", "property": "magnetic moments under pressure", "method": {"name": "r²SCAN, from cells of slightly less and more volume with the shape and atoms relaxed, at 0 K", "program": "our DFT code", "known_error": "In our tests of r²SCAN on three strongly magnetic metals, the net moment's fall with pressure was within 12% of the measured one in two of them, but three times too small in YFe₂, and in 29 crystals whose d ln m/d ln V was 1 or more, another meta-GGA found no magnetic order in half, and typically differed by a factor of two in the rest; none of those tests used our PAW files with 4f in the core."}, "notes": ["The remaining notes are on the crystal's structure and ground state.", "Nd is calculated as trivalent, with its 4f electrons held in the core, so their moment and levels are left out. Its PAW file is pslibrary's, regenerated with an added f projector that was set by agreement with VASP."], "caution": "The crystal's structure or ground state is in some doubt; see the notes after the results.", "structure": {"cell": {"a": 4.85, "c": 23.435}, "sites": [["Nd", "3a", 0, 0, 0], ["Mg", "6c", 0, 0, 0.1446], ["Ni", "3b", 0, 0, 0.5], ["Ni", "6c", 0, 0, 0.3337], ["Ni", "18h", 0.1653, 0.8347, 0.2485]], "relaxed_in": "r²SCAN", "starting_structure": "a calculated one from the Materials Project"}, "values": {"log_moment_slope_with_log_volume": 1.34, "hydrostatic_bulk_modulus_GPa": 144}, "ground_state": {"method": "r²SCAN", "program": "our DFT code", "energy_above_hull_meV_per_atom": 2, "magnetic_order_without_4f_moments": "ferromagnetic"}, "notes_on_the_results": {"notes": ["With 2% less and more volume (steps of 0.02 in ln V), and the shape and atoms relaxed, in the same magnetic order, the pressure changes by +3.01 and −2.74 GPa, which is a bulk modulus of 144 GPa. Each 1% of volume changes a by 0.35% and c by 0.31%.", "The integral of the spin density's size, which is 0.38 μB per atom, changes by −2.63% when squeezed and by +2.71% when stretched, so d ln m/d ln V is 1.34. The net moment changes by −0.057 and +0.060 μB per formula unit.", "The remaining notes are on the crystal's structure and ground state.", "DFT often gives a metal weak moments, outside its 4f shells, that the real one lacks, so this one's may not be real. In the real crystal, ordered 4f spins can induce such weak moments, and set their order."]}, "run_times": {"this_property": ["Our DFT code, r²SCAN relaxation in a fixed cell, 5 runs (12 atoms, 500 k-points, spin-polarised): from 17 s (1 step) to 31 s (4 steps) on 16 vCPUs, summing to 2.0 min."]}}